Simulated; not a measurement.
{"formula": "Rb3Nb(O2)4", "space_group": "I-42m", "property": "electronic permittivity and Born charges", "method": {"name": "HSE06 perturbation theory, with the ions held, on the structure from r²SCAN", "program": "dft", "known_error": "In our tests of HSE06 on 19 crystals without moments, the electronic permittivity was typically 2% from the measured one, and at worst 35% too low."}, "notes": ["The indices and the reflectance, at normal incidence, hold well below the gap and above the vibrations, and the polarisability is by Clausius and Mossotti's relation. A single permittivity is a mean over directions, and the single index and the reflectance follow from the mean electronic permittivity. The principal indices are listed lowest first, and the birefringence is their spread.", "Tensors have x along a and y in the plane of a and b, and a Born tensor is that of the atom at its site's listed position, with a row for each direction of the field. An element's sites are numbered in the structure's order.", "The structure's stability wasn't tested in HSE06.", "The remaining notes are on the crystal's structure and ground state.", "In a wide-gap oxide of Ti, V, Nb, Ta, Mo or W, the gap in r²SCAN is typically 0 to 15% below the measured edge of absorption, by our tests."], "structure": {"cell": {"a": 7.1, "c": 7.961}, "sites": [["Rb", "2a", 0, 0, 0], ["Rb", "4d", 0, 0.5, 0.25], ["Nb", "2b", 0, 0, 0.5], ["O", "8i", 0.1353, 0.1353, 0.3149], ["O", "8i", 0.2045, 0.2045, 0.4795]], "relaxed_in": "r²SCAN", "starting_structure": "a calculated one from the Materials Project"}, "values": {"electronic_permittivity": 2.59, "refractive_index": 1.61, "principal_refractive_indices": [1.606, 1.606, 1.612], "birefringence": 0.006, "reflectance_below_the_gap": 0.054, "electronic_polarisability_Å3_per_formula_unit": 16.6, "electronic_permittivity_tensor": [[2.58, 0, 0], [0, 2.58, 0], [0, 0, 2.6]], "born_charges_e": [{"site": "Rb1", "mean": 1.41, "tensor": [[1.33, 0, 0], [0, 1.33, 0], [0, 0, 1.56]]}, {"site": "Rb2", "mean": 1.28, "tensor": [[1.37, 0.08, 0], [-0.08, 1.37, 0], [0, 0, 1.11]]}, {"site": "Nb", "mean": 3.97, "tensor": [[4.38, 0, 0], [0, 4.38, 0], [0, 0, 3.16]]}, {"site": "O1", "mean": -0.99, "tensor": [[-0.83, -0.14, 0.45], [-0.14, -0.83, 0.45], [0.28, 0.28, -1.29]]}, {"site": "O2", "mean": -1.0, "tensor": [[-1.28, -0.56, -0.01], [-0.56, -1.28, -0.01], [0.13, 0.13, -0.44]]}]}, "ground_state": {"method": "r²SCAN", "program": "dft", "energy_above_hull_meV_per_atom": 79, "magnetic_order": "none"}, "run_times": {"this_property": ["HSE06 single point (12 atoms, 16 k-points): 11 s on 16 vCPUs (Intel Xeon).", "HSE06 DFPT permittivity and Born charges with their ground state (12 atoms, 16 k-points, further k-points of its own for the field's response): 61 s on 16 vCPUs (Intel Xeon).", "Together these used 19 vCPU-minutes."]}}